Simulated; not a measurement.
{"formula": "LaN", "space_group": "Fm-3m", "property": "sound speeds, the Debye temperature, and rough estimates of the thermal conductivity", "method": {"name": "Christoffel's equation for sound, starting from the crystal as relaxed in LAK", "program": "VASP 6.6.1", "run_in": "LAK", "by_quantity": ["Debye temperature, longitudinal speed of sound, transverse speed of sound: LAK, from the elastic constants"], "in_general": "The elastic constants, from strained cells in the ground state's own method, give the speeds and the Debye temperature. Cahill's model gives the conductivity of a glass, and Slack's formula a rough one for the crystal, with no scattering calculated and the anharmonicity guessed from Poisson's ratio. In our test on 51 measured crystals, with r²SCAN's elastic constants, Slack's was typically off by a factor of 2.6, either way. The ground state's own program gives the stresses. Our own scripts fit the elastic constants to them, and apply the published formulas."}, "structure": {"cell": {"a": 5.355}, "sites": [["La", "4a", 0, 0, 0], ["N", "4b", 0.5, 0.5, 0.5]], "relaxed_in": "LAK", "starting_structure": "a measured one from the Crystallography Open Database"}, "values": {"longitudinal_sound_speed_of_a_polycrystal_in_km/s": 5.73, "shear_sound_speed_of_a_polycrystal_in_km/s": 3.23, "Debye_mean_of_the_sound_speeds_in_km/s": 3.59, "highest_sound_speed_in_any_direction_in_km/s": 5.87, "lowest_sound_speed_in_any_direction_in_km/s": 2.97, "acoustic_impedance_of_a_polycrystal_in_MRayl": 37.9, "Debye_temperature_from_the_elastic_constants_in_K": 399, "least_lattice_thermal_conductivity_at_300_K_by_Cahill's_model_in_W/(m_K)": 0.85, "lattice_thermal_conductivity_at_300_K_by_Slack's_formula_in_W/(m_K)": 34.8}, "notes_on_the_results": {"notes": ["Sound, from the elastic constants by VASP's LAK: in a polycrystal 5.73 km/s lengthwise and 3.23 in shear, from a bulk modulus of 125 GPa, a shear modulus of 69.1 GPa and a density of 6.61 g/cm³. Its acoustic impedance is 37.9 MRayl.", "The three waves' speeds in km/s are 5.54, 3.42 and 3.42 along a. Over all directions they range from 2.97 to 5.87.", "Debye temperature: 399 K, from a mean speed of 3.59 km/s, which is over the single crystal's directions and weights the slowest waves most.", "Cahill's model gives 0.85 W/(m K) at 300 K for the conductivity that its lattice would have as a glass, which is roughly the least that it could have.", "Slack's formula gives 35 W/(m K) at 300 K, for 2 atoms in the primitive cell and a Grüneisen parameter of 1.58, which is only guessed from Poisson's ratio, 0.27. No scattering of phonons was calculated."]}, "run_times": {"this_calculation": ["The learned potential PET-OMat, finite-difference Hessian to precondition DFT's relaxation, 2 runs (2 atoms): 1 s each on 4 vCPUs (Intel Xeon).", "VASP, LAK relaxation in a fixed cell for the elastic constants, 2 runs (2 atoms, 22×22×22 k-mesh, 1 step): 2.9 to 3.0 min each on 16 vCPUs.", "Together these used 94 vCPU-minutes."]}}